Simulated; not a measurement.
{"formula": "NaOsO3", "space_group": "Pnma", "property": "infrared spectrum", "method": {"name": "r²SCAN, from the harmonic vibrations at Γ and the Born charges, with those charges from Berry phases, and with the electronic permittivity in HSE06", "program": "dft", "known_error": "In our tests of r²SCAN on 200 measured infrared and Raman lines of 41 crystals, half of the frequencies were within 1.6% and nine in ten within 7%, soft ones worst, but no intensity was compared with a measurement; none of those tests was on a magnet."}, "notes": ["In our tests HSE06's electronic permittivity was 5% below the measured one in MnO, and 7 to 25% below PBEsol+U's in four oxides.", "By symmetry, the optical modes are 7Ag + 5B1g + 7B2g + 5B3g, seen in Raman spectra alone; 9B1u + 7B2u + 9B3u, seen in infrared spectra alone; and 8Au, seen in neither.", "Only a few kinds of bond are examined in naming a mode's motion, so it may also stretch others.", "The lines are at their harmonic, transverse frequencies. Stability away from Γ wasn't calculated. Intensities are areas, averaged over directions and for a mole of the formula as it's written. A relative one has the largest as 100, and is null where symmetry forbids the line. Brackets give the direction of the field that is absorbed. Only the main shares of the kinetic energy are given.", "The values leave out spin–orbit coupling.", "The remaining notes are on the crystal's structure and ground state.", "A real form can lie above another if it is made at high pressure or temperature. DFT can also misrank two forms, as r²SCAN puts rutile above anatase, and hcp Co above bcc.", "With spin–orbit coupling a gap in r²SCAN is usually too narrow, so it needn't be nearer the real one than the gap without.", "The magnetic orders were compared without spin–orbit coupling, which is strong on Os, and can change which is lowest.", "r²SCAN can choose the wrong magnetic order, or give one to a crystal that really has none."], "caution": "Some of these results are doubtful; see the notes after them.", "structure": {"cell": {"a": 5.376, "b": 7.562, "c": 5.314}, "sites": [["Na", "4c", 0.0387, 0.25, 0.491], ["Os", "4a", 0, 0, 0], ["O", "4c", 0.4869, 0.25, 0.5813], ["O", "8d", 0.2087, 0.5413, 0.7071]], "relaxed_in": "r²SCAN", "starting_structure": "a calculated one from the Materials Project"}, "values": {"infrared_active_lines": 25, "strongest_line_cm-1": 600, "its_intensity_km_per_mol": 2407, "total_intensity_km_per_mol": 11277, "highest_polar_longitudinal_frequency_cm-1": 829, "lines": [{"frequency_cm-1": 96, "symmetry": "B2u (∥ b)", "relative_intensity": 0, "raman_active": false, "kinetic_energy": "Os 88%"}, {"frequency_cm-1": 97, "symmetry": "Au", "relative_intensity": null, "raman_active": false, "kinetic_energy": "Os 80%, O 16%"}, {"frequency_cm-1": 132, "symmetry": "Au", "relative_intensity": null, "raman_active": false, "kinetic_energy": "Os 96%"}, {"frequency_cm-1": 151, "symmetry": "Ag", "relative_intensity": null, "raman_active": true, "kinetic_energy": "O 87%"}, {"frequency_cm-1": 154, "symmetry": "B1u (∥ c)", "relative_intensity": 0, "raman_active": false, "kinetic_energy": "Na 60%, Os 35%"}, {"frequency_cm-1": 160, "symmetry": "B3u (∥ a)", "relative_intensity": 0, "raman_active": false, "kinetic_energy": "Na 57%, Os 36%"}, {"frequency_cm-1": 164, "symmetry": "Ag", "relative_intensity": null, "raman_active": true, "kinetic_energy": "Na 89%"}, {"frequency_cm-1": 166, "symmetry": "B2g", "relative_intensity": null, "raman_active": true, "kinetic_energy": "O 90%"}, {"frequency_cm-1": 169, "symmetry": "Au", "relative_intensity": null, "raman_active": false, "kinetic_energy": "Na 82%"}, {"frequency_cm-1": 180, "symmetry": "B2g", "relative_intensity": null, "raman_active": true, "kinetic_energy": "Na 85%"}, {"frequency_cm-1": 181, "symmetry": "B1g", "relative_intensity": null, "raman_active": true, "kinetic_energy": "O 83%, Na 17%"}, {"frequency_cm-1": 184, "symmetry": "B2u (∥ b)", "relative_intensity": 0, "raman_active": false, "kinetic_energy": "Na 79%"}, {"frequency_cm-1": 193, "symmetry": "B3u (∥ a)", "relative_intensity": 0, "raman_active": false, "kinetic_energy": "Na 53%, Os 37%"}, {"frequency_cm-1": 197, "symmetry": "B3g", "relative_intensity": null, "raman_active": true, "kinetic_energy": "Na 91%"}, {"frequency_cm-1": 200, "symmetry": "B1u (∥ c)", "relative_intensity": 2, "raman_active": false, "kinetic_energy": "Na 66%, Os 24%"}, {"frequency_cm-1": 205, "symmetry": "B3u (∥ a)", "relative_intensity": 0, "raman_active": false, "kinetic_energy": "Os 64%, Na 22%"}, {"frequency_cm-1": 217, "symmetry": "B1g", "relative_intensity": null, "raman_active": true, "kinetic_energy": "Na 73%, O 27%"}, {"frequency_cm-1": 220, "symmetry": "B2g", "relative_intensity": null, "raman_active": true, "kinetic_energy": "Na 89%"}, {"frequency_cm-1": 242, "symmetry": "B1u (∥ c)", "relative_intensity": 0, "raman_active": false, "kinetic_energy": "Os 86%"}, {"frequency_cm-1": 244, "symmetry": "Au", "relative_intensity": null, "raman_active": false, "kinetic_energy": "Os 97%"}, {"frequency_cm-1": 244, "symmetry": "Ag", "relative_intensity": null, "raman_active": true, "kinetic_energy": "Na 73%, O 27%"}, {"frequency_cm-1": 245, "symmetry": "B2u (∥ b)", "relative_intensity": 2, "raman_active": false, "kinetic_energy": "Os 97%"}, {"frequency_cm-1": 252, "symmetry": "B1u (∥ c)", "relative_intensity": 11, "raman_active": false, "kinetic_energy": "Os 47%, O 27%, Na 26%"}, {"frequency_cm-1": 257, "symmetry": "Ag", "relative_intensity": null, "raman_active": true, "kinetic_energy": "O 87%"}, {"frequency_cm-1": 275, "symmetry": "B3u (∥ a)", "relative_intensity": 5, "raman_active": false, "kinetic_energy": "O 37%, Na 33%, Os 31%"}, {"frequency_cm-1": 281, "symmetry": "Au", "relative_intensity": null, "raman_active": false, "kinetic_energy": "O 91%"}, {"frequency_cm-1": 283, "symmetry": "B3g", "relative_intensity": null, "raman_active": true, "kinetic_energy": "O 92%"}, {"frequency_cm-1": 285, "symmetry": "B2u (∥ b)", "relative_intensity": 54, "raman_active": false, "kinetic_energy": "O 81%, Os 19%"}, {"frequency_cm-1": 292, "symmetry": "B1u (∥ c)", "relative_intensity": 30, "raman_active": false, "kinetic_energy": "O 73%"}, {"frequency_cm-1": 294, "symmetry": "B3u (∥ a)", "relative_intensity": 16, "raman_active": false, "kinetic_energy": "O 60%, Os 21%, Na 19%"}, {"frequency_cm-1": 301, "symmetry": "Ag", "relative_intensity": null, "raman_active": true, "kinetic_energy": "O 90%"}, {"frequency_cm-1": 306, "symmetry": "B1g", "relative_intensity": null, "raman_active": true, "kinetic_energy": "O 90%"}, {"frequency_cm-1": 308, "symmetry": "B2u (∥ b)", "relative_intensity": 7, "raman_active": false, "kinetic_energy": "O 84%"}, {"frequency_cm-1": 310, "symmetry": "B3u (∥ a)", "relative_intensity": 40, "raman_active": false, "kinetic_energy": "O 84%"}, {"frequency_cm-1": 321, "symmetry": "Au", "relative_intensity": null, "raman_active": false, "kinetic_energy": "O 87%"}, {"frequency_cm-1": 323, "symmetry": "B1u (∥ c)", "relative_intensity": 16, "raman_active": false, "kinetic_energy": "O 84%"}, {"frequency_cm-1": 329, "symmetry": "B2g", "relative_intensity": null, "raman_active": true, "kinetic_energy": "O 88%"}, {"frequency_cm-1": 364, "symmetry": "B1u (∥ c)", "relative_intensity": 3, "raman_active": false, "kinetic_energy": "O 92%"}, {"frequency_cm-1": 383, "symmetry": "B1u (∥ c)", "relative_intensity": 1, "raman_active": false, "kinetic_energy": "O 86%"}, {"frequency_cm-1": 399, "symmetry": "B2g", "relative_intensity": null, "raman_active": true, "kinetic_energy": "O 99%"}, {"frequency_cm-1": 403, "symmetry": "B3g", "relative_intensity": null, "raman_active": true, "kinetic_energy": "O 100%"}, {"frequency_cm-1": 404, "symmetry": "B3u (∥ a)", "relative_intensity": 1, "raman_active": false, "kinetic_energy": "O 90%"}, {"frequency_cm-1": 412, "symmetry": "Ag", "relative_intensity": null, "raman_active": true, "kinetic_energy": "O 98%"}, {"frequency_cm-1": 419, "symmetry": "B2g", "relative_intensity": null, "raman_active": true, "kinetic_energy": "O 98%"}, {"frequency_cm-1": 433, "symmetry": "B3u (∥ a)", "relative_intensity": 0, "raman_active": false, "kinetic_energy": "O 82%, Os 17%"}, {"frequency_cm-1": 571, "symmetry": "Au", "relative_intensity": null, "raman_active": false, "kinetic_energy": "O 97%", "motion": "stretches Os–O"}, {"frequency_cm-1": 577, "symmetry": "B2u (∥ b)", "relative_intensity": 5, "raman_active": false, "kinetic_energy": "O 98%", "motion": "stretches Os–O"}, {"frequency_cm-1": 600, "symmetry": "B3u (∥ a)", "relative_intensity": 100, "raman_active": false, "kinetic_energy": "O 98%", "motion": "stretches Os–O"}, {"frequency_cm-1": 603, "symmetry": "Au", "relative_intensity": null, "raman_active": false, "kinetic_energy": "O 97%", "motion": "stretches Os–O"}, {"frequency_cm-1": 612, "symmetry": "B2u (∥ b)", "relative_intensity": 90, "raman_active": false, "kinetic_energy": "O 98%", "motion": "stretches Os–O"}, {"frequency_cm-1": 625, "symmetry": "B1u (∥ c)", "relative_intensity": 85, "raman_active": false, "kinetic_energy": "O 98%", "motion": "stretches Os–O"}, {"frequency_cm-1": 736, "symmetry": "B1g", "relative_intensity": null, "raman_active": true, "kinetic_energy": "O 100%", "motion": "stretches Os–O"}, {"frequency_cm-1": 738, "symmetry": "B3g", "relative_intensity": null, "raman_active": true, "kinetic_energy": "O 100%", "motion": "stretches Os–O"}, {"frequency_cm-1": 745, "symmetry": "Ag", "relative_intensity": null, "raman_active": true, "kinetic_energy": "O 100%", "motion": "stretches Os–O"}, {"frequency_cm-1": 792, "symmetry": "B1g", "relative_intensity": null, "raman_active": true, "kinetic_energy": "O 100%", "motion": "stretches Os–O"}, {"frequency_cm-1": 800, "symmetry": "B2g", "relative_intensity": null, "raman_active": true, "kinetic_energy": "O 100%", "motion": "stretches Os–O"}, {"frequency_cm-1": 810, "symmetry": "B3g", "relative_intensity": null, "raman_active": true, "kinetic_energy": "O 100%", "motion": "stretches Os–O"}]}, "ground_state": {"method": "r²SCAN", "program": "dft", "energy_above_hull_meV_per_atom": 7, "magnetic_order": "antiferromagnetic"}, "notes_on_the_results": {"notes": ["The second strongest line, at 612 cm⁻¹, is 90% as strong as the strongest, so a small error could make them change places.", "The Born charges, as means over directions and each element's atoms, are 1.08 for Na, 9.00 for Os and −3.36 for O. A line's dipole needn't follow from the mean Born charges, since their principal values run from −7.04 to −1.33 for O.", "The remaining notes are on the crystal's structure and ground state.", "The crystal lies 7 meV per atom above another structure of this formula, one from our own calculations in space group P2_1/m.", "Without a U, the gap in r²SCAN of a compound with moments on an open d shell can be several times too narrow."]}, "run_times": {"this_property": ["r²SCAN finite-difference Γ-point phonons with their ground state (20 atoms, 200 k-points, spin-polarised): 12 min on 16 vCPUs (AMD EPYC).", "r²SCAN single point with Berry-phase polarisation, 18 runs (20 atoms, 245 k-points, spin-polarised): 16 to 48 s each on 16 vCPUs, summing to 11 min.", "HSE06 single point (20 atoms, 36 k-points, spin-polarised): 37 s on 16 vCPUs (AMD EPYC).", "HSE06 DFPT permittivity and Born charges with their ground state (20 atoms, 36 k-points, further k-points of its own for the field's response, spin-polarised): 12 min on 32 vCPUs (AMD EPYC).", "Together these used 13 vCPU-hours."]}}